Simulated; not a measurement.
{"formula": "Zn2InRuO6", "space_group": "C2/c", "property": "magnetic ground state among collinear orders", "method": {"name": "r²SCAN", "program": "dft", "known_error": "On insulators without a U in our tests, it told rightly whether a magnet has a net moment or is an antiferromagnet in 124 of 135, missed measured ordered moments by 0.4 μB on average, and gave an order to 9 of 22 that really have none. Its competing phases and elements may have used any of our builds. Put on one zero, their energies agreed within 0.13 meV per atom in nine of ten, but about one magnetic run in fifty ended in another state."}, "notes": ["The moments are spins alone, and a site's is that within a sphere whose radius is about 0.4 of its atom's shortest bond. That holds only a third to three quarters of a 4d or 5d ion's spin.", "A label such as O1 counts that element's sites, in the structure's order."], "caution": "Some of these results are doubtful; see the notes after them.", "values": {"magnetic_order": "antiferromagnetic", "kind_of_order_is_decided_in_this_method": true, "net_moment_μB_per_formula_unit": 0.0, "site_moments_μB": {"Ru": [1.46, -1.46], "O1": [0.12, -0.12], "O3": [0.17, -0.17]}, "list_of_orders": [{"order": "the ground state's order (spins opposed in half of the Ru–Ru pairs at 4.97 Å, none at 5.23 Å and half at 6.64 Å)", "energy_meV_per_magnetic_atom": -55}, {"order": "spins opposed in half of the Ru–Ru pairs at 4.97 Å, half at 5.23 Å and all at 6.64 Å", "energy_meV_per_magnetic_atom": -54}, {"order": "spins opposed in half of the Ru–Ru pairs at 4.97 Å, half at 5.23 Å and none at 6.64 Å", "energy_meV_per_magnetic_atom": -53}, {"order": "spins opposed in half of the Ru–Ru pairs at 4.97 Å, all at 5.23 Å and half at 6.64 Å", "energy_meV_per_magnetic_atom": -52}, {"order": "spins opposed in all of the Ru–Ru pairs at 4.97 Å, all at 5.23 Å and none at 6.64 Å", "energy_meV_per_magnetic_atom": -45}, {"order": "parallel spins", "energy_meV_per_magnetic_atom": 0}]}, "structure": {"cell": {"a": 9.605, "b": 9.169, "c": 5.449, "beta": 97.62}, "sites": [["Zn", "8f", 0.1819, 0.0942, 0.302], ["In", "4e", 0, 0.4104, 0.25], ["Ru", "4e", 0, 0.773, 0.25], ["O", "8f", 0.1059, 0.2443, 0.0764], ["O", "8f", 0.1126, 0.401, 0.6264], ["O", "8f", 0.1248, 0.0905, 0.6365]], "relaxed_in": "r²SCAN", "starting_structure": "a calculated one from the Alexandria database"}, "ground_state": {"method": "r²SCAN", "program": "dft", "energy_above_hull_meV_per_atom": 24}, "notes_on_the_results": {"notes": ["By their coarse meshes of k-points, the list's energies can be several meV off.", "Spins are opposed in half of the Ru–Ru pairs at 4.98 Å and in none at 5.21 Å. The spins form alternating (1 1 −1) layers, 4.4 Å apart.", "This is the lowest state found from 11 collinear starts. The list's distances and energies, per Ru, are from rougher runs with fewer k-points, on the structure relaxed from parallel spins. With the two compared states relaxed and with the full k-points, this state lies 55 meV per Ru below parallel spins. The list leaves out further states, from −41 up.", "By our own fit to the orders' energies, the Ru–Ru pairs at 4.97 Å favour opposed spins, yet this order has half of them parallel. So a non-collinear order, which this search leaves out, may be lower.", "Without a U, the gap in r²SCAN of a compound with moments on an open d shell can be several times too narrow.", "The ground state leaves out spin–orbit coupling, which is strong on Ru, and can change or remove the moments, and with them the order and any gap."]}}